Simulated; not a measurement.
{"formula": "CaNi2Si", "space_group": "R-3m", "property": "Bader charges", "method": {"name": "r²SCAN, with Bader's analysis of the density", "program": "our DFT code", "known_error": "In our tests on over 100 crystals, our DFT code's and VASP's mean charges of an element differed by 0.01 e in the median, and by about 0.3 e at most, in perchlorates, where our DFT code's match a calculation with all the electrons."}, "notes": ["A Bader charge is not an oxidation state: in a salt it's usually smaller, and in an alloy it also counts how the atoms share the space.", "Our own script averages the atoms' charges, and gives any maximum of the density on a bond between two like atoms of a non-metal or metalloid to those atoms.", "Electrons between the atoms, as in an electride, count as an atom's unless the density has a maximum there."], "values": {"mean_charges_e": {"Ca": 1.39, "Ni": -0.64, "Si": -0.12}, "mean_basin_volumes_Å3": {"Ca": 14.4, "Ni": 17.1, "Si": 18.8}}, "structure": {"cell": {"a": 3.97, "c": 14.789}, "sites": [["Ca", "3a", 0, 0, 0], ["Ni", "6c", 0, 0, 0.1903], ["Si", "3b", 0, 0, 0.5]], "relaxed_in": "r²SCAN", "starting_structure": "a calculated one from the Alexandria database"}, "ground_state": {"method": "r²SCAN", "program": "our DFT code", "energy_above_hull_meV_per_atom": 9, "magnetic_order": "none"}, "notes_on_the_results": {"notes": ["The remaining notes are on the crystal's structure and ground state.", "The crystal lies 9 meV per atom above another structure of this formula, a measured one (COD 1534602) in space group P6_3/mmc."]}, "run_times": {"this_property": ["Our DFT code, r²SCAN single point with Bader charges (4 atoms, 4,000 k-points): 35 s on 4 vCPUs (Intel Xeon)."]}}